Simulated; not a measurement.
{"formula": "Tl2CdGeO4", "space_group": "Pmn2_1", "property": "refractive index and optical absorption", "method": {"name": "r²SCAN+rVV10 by independent particles, moved to HSE06's gap, without excitons, local fields, phonons or spin–orbit coupling", "program": "dft", "known_error": "In our tests on 54 crystals with direct gaps over 1.2 eV, it missed the refractive index measured below the gap by 3% on average, while Abbe numbers were about a quarter too high, and absorption near the edge was often only half the measured."}, "notes": ["Local fields would lower the index and the absorption most for light polarised perpendicular to its layers. In our tests on four layered semiconductors, that index less the one within the layers was 0.2 to 0.6 too high, so a large birefringence may be half the real one, and a small one many times too small or of the wrong sign. If p, d or f levels of Tl form a band edge, spin–orbit coupling mixes them, which can brighten a weak or forbidden transition, though not one that parity forbids, and can shrink the spread between polarisations.", "The onsets share the error of HSE06's gap. In our tests on 31 oxides and halides of Zn, Cd, Ga, In, Ge, Sn or Sb, HSE06's gap was nearly always narrower than the measured one, by 0.55 eV on average.", "Coordinates of k are in the reciprocal axes of the conventional cell.", "The remaining notes are on the crystal's structure and ground state.", "The gap of an oxide of Zn, Cd, In or tetravalent Sn in r²SCAN+rVV10 is often half the real one."], "caution": "Some of these results are doubtful; see the notes after them.", "structure": {"cell": {"a": 6.787, "b": 8.011, "c": 5.357}, "sites": [["Tl", "4b", 0.2485, 0.1626, 0], ["Cd", "2a", 0, 0.3836, 0.4784], ["Ge", "2a", 0, 0.6156, 0.9773], ["O", "2a", 0, 0.4016, 0.0642], ["O", "2a", 0, 0.632, 0.6476], ["O", "4b", 0.2138, 0.7142, 0.0885]], "relaxed_in": "r²SCAN+rVV10", "starting_structure": "a calculated one from the Alexandria database"}, "values": {"refractive_index_at_long_wavelengths": 2.2, "electronic_permittivity": 4.85, "refractive_index_at_589_nm": 2.37, "refractive_index_at_589_nm_by_polarisation": {"along a": 2.54, "along b": 2.25, "along c": 2.3}, "birefringence_at_long_wavelengths": 0.17, "birefringence_at_589_nm": 0.299, "abbe_number": null, "onset_of_direct_absorption_at_1_per_μm_eV": 2.83, "onset_above_band_gap_eV": 0.88, "onset_of_direct_absorption_at_10_per_μm_eV": 3.1, "direct_absorption_at_589_nm_per_μm": 0.1, "efficiency_of_an_ideal_solar_cell_0.5_μm_thick_by_direct_absorption_percent": 6.1}, "ground_state": {"method": "r²SCAN+rVV10", "program": "dft", "energy_above_hull_meV_per_atom": 20, "magnetic_order": "none"}, "notes_on_the_results": {"notes": ["Every transition is moved up by 0.38 eV, which makes the least direct gap 2.00 eV, as in HSE06. The band gap in HSE06 is 1.95 eV, and without phonons nothing is absorbed between the two.", "The transition across r²SCAN+rVV10's least direct gap, at the zone-boundary point k = (0, 0.5, 0), is forbidden or nearly so: its Kane energy 2|p|²/m is under 0.01 eV. The first transition at that point whose mean Kane energy is 1 eV or more lies 1.28 eV higher.", "Direct absorption that is under 1 per μm, but can still matter in a thick piece, begins at the least direct gap of 2.00 eV.", "Some polarisation reaches 1 per μm at 2.81 eV, and at 3.07 eV all of them do, a spread of 0.25 eV. By axis, it is first reached at 2.81 eV along a, 3.07 eV along b and 3.03 eV along c.", "Up to 9 eV, the mean ε₂, smoothed by 0.1 eV, has peaks of 4.7 at 4.0 eV, 4.8 at 4.6 eV, 4.8 at 5.8 eV and 4.4 at 6.7 eV.", "Light of 589 nm lies above the direct gap, so the index there is the real part of a complex one, which we haven't tested and which can change fast with the wavelength. The mean index rises by 0.1668 from 656 to 486 nm, for an Abbe number of 8.2, which doesn't count, since the crystal absorbs at or near those wavelengths.", "Sunlight (AM1.5G) offers 15.7 mA/cm² above the band gap of 1.95 eV, of which a film 500 nm thick on a mirror, with no reflection at its front, absorbs 4.1. With only the radiative loss of a perfect absorber with that gap, a film's efficiency would be 6.1%.", "Spin–orbit coupling, which is left out, narrows the least direct gap by 0.08 eV, and may move the onsets by as much."]}, "run_times": {"this_property": ["HSE06 single point with band energies (16 atoms, 54 k-points, bands at 3 k-points): 55 s on 16 vCPUs (Intel Xeon).", "r²SCAN+rVV10 single point with independent-particle optics (16 atoms, 60 k-points, 30-point k-mesh for the optics, 142 bands, k·p interpolation between the k-points): 2.2 min on 4 vCPUs (Intel Xeon).", "r²SCAN+rVV10 single point with independent-particle optics (16 atoms, 60 k-points, 1 k-point for the optics, 26 empty bands): 68 s on 4 vCPUs (Intel Xeon).", "Together these used 28 vCPU-minutes."]}}